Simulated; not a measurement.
{"formula": "Rb3Tl4Cl8", "space_group": "C2/m", "property": "effective masses", "method": {"name": "r²SCAN+rVV10 without spin–orbit coupling or phonons, as the bare bands' conductivity masses, averaged over each edge's carriers at 300 K", "program": "The DFT code and BoltzTraP2 26.3.1"}, "notes": ["A carrier's mass is the harmonic mean over directions.", "The distance to the next band is the least at one k-point, among the states within 0.1 eV of the edge.", "The moments are held in their order, which a real crystal may have lost at 300 K. Another order, even of nearly the same energy, can halve or double a heavy mass.", "Values are capped at 50 mₑ. A heavier mass is only rough, and the interpolation's noise can make it far too light.", "The remaining notes are on the crystal's structure and ground state.", "r²SCAN+rVV10 can choose the wrong magnetic order, or give one to a crystal that really has none."], "caution": "Some of these results are doubtful; see the notes after them.", "structure": {"cell": {"a": 12.821, "b": 12.836, "c": 9.004, "beta": 134.54}, "sites": [["Rb", "2a", 0, 0, 0], ["Rb", "4f", 0.25, 0.25, 0.5], ["Tl", "2b", 0, 0.5, 0], ["Tl", "2d", 0, 0.5, 0.5], ["Tl", "4e", 0.25, 0.25, 0], ["Cl", "4g", 0, 0.2515, 0], ["Cl", "4h", 0, 0.2771, 0.5], ["Cl", "4i", 0.2776, 0, 0.0525], ["Cl", "4i", 0.2802, 0, 0.5038]], "relaxed_in": "r²SCAN+rVV10", "starting_structure": "a calculated one from the Alexandria database"}, "values": {"electron_mass_mₑ": 18, "electron_masses_by_direction_mₑ": {"at 2° from a": "over 50", "across that direction": 13}, "electron_density_of_states_mass_mₑ": 6.0, "effective_density_of_conduction_states_at_300_K_per_cm3": 3.7e+20, "distance_to_the_next_conduction_band_of_its_spin_eV": 2.74, "hole_mass_mₑ": 17, "hole_masses_by_direction_mₑ": {"normal to the ab plane": 11, "along b": 11, "along a": "over 50"}, "hole_density_of_states_mass_mₑ": 7.7, "effective_density_of_valence_states_at_300_K_per_cm3": 5.3e+20, "distance_to_the_next_valence_band_of_its_spin_eV": 0.37}, "ground_state": {"method": "r²SCAN+rVV10", "program": "dft", "energy_above_hull_meV_per_atom": 79, "magnetic_order": "antiferromagnetic"}, "notes_on_the_results": {"notes": ["Electrons: 61 mₑ at 2° from a and 13.1 across that direction, with a harmonic mean of 17.8. Their density-of-states mass, with all bands and valleys, is 5.99 mₑ. At the edge's own wavevector, the next band of its spin lies 2.96 eV higher. Among the states within 0.1 eV of the edge, that vertical distance falls to about 2.74 eV.", "Holes: 11.1 mₑ normal to the ab plane, 11.3 along b and 310 along a, with a harmonic mean of 16.6. Their density-of-states mass, with all bands and valleys, is 7.67 mₑ. At the edge's own wavevector, the next band of its spin lies 1.09 eV lower. Among the states within 0.1 eV of the edge, that vertical distance falls to about 0.37 eV.", "The gap of these bands, 0.39 eV, is well under HSE06's, 0.95, so their edges may be other states than the real ones, or have other shapes.", "The magnetic cell is twice as large as the crystal's primitive cell. That folds the bands, so the next band can be the same one, brought from another wavevector.", "The remaining notes are on the crystal's structure and ground state.", "The ground state's band edges weren't searched for again with spin–orbit coupling, so its gap with that may be too wide.", "In r²SCAN+rVV10, a gap as narrow as this crystal's is often half the real one, or less."], "on_the_method": {"known_error": "We have no test on magnets or on bands as narrow as its electrons' and holes', whose masses depend strongly on the functional, and whose real carriers often hop as small polarons."}}, "run_times": {"this_property": ["r²SCAN+rVV10 single point with band energies, 4 runs (30 atoms, 32 k-points, spin-polarised): from 66 s (bands at 23 k-points) to 5.0 min (bands at 320 k-points) on 16 vCPUs (Intel Xeon), summing to 12 min.", "BoltzTraP2, band interpolation and Boltzmann transport (30 atoms, 6 bands, 68 irreducible k-points): 3 s on 4 vCPUs (AMD EPYC).", "Together these used 3.2 vCPU-hours."]}}